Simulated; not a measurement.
{"formula": "CuAu3Al2", "space_group": "C2/m", "property": "optical response and colour of a metal", "method": {"name": "r²SCAN", "program": "dft", "known_error": "In our tests on 21 metals, its reflectance near 633 nm missed the measured one by 4 percentage points in the median, but by 19 to 28 in copper, TiN and AuAl₂, and in an earlier test by 38 in VN."}, "notes": ["The spectrum is that of independent particles, without local fields or spin–orbit coupling. The free electrons' damping isn't calculated, but taken as 0.1 eV. The transitions between bands are smeared by 0.1 eV, and their lifetimes, which would smooth peaks and dips, are left out.", "A reflectance is a flat surface's at normal incidence, and the colour is that of its mirror reflection in daylight. They and ε are means over polarisations. The film is free-standing and has that mean ε, and the sunlight is AM1.5G. The sphere is far smaller than the wavelength, and a value for a range is a mean over photon energy.", "r²SCAN puts the filled d bands of Au too high, so any transitions from them begin too low, in a true metal by some tenths of an eV.", "The lowest plasmon is taken as the first energy at which ε₁ rises through zero with an ε₂ under 2, or under 5 if that zero is sharp."], "structure": {"cell": {"a": 11.956, "b": 4.807, "c": 7.27, "beta": 114.16}, "sites": [["Cu", "4i", 0.12, 0, 0.1201], ["Au", "4i", 0.04, 0, 0.7231], ["Au", "4i", 0.3062, 0, 0.9408], ["Au", "4i", 0.3569, 0, 0.3852], ["Al", "4i", 0.1914, 0, 0.5294], ["Al", "4i", 0.4663, 0, 0.7858]], "relaxed_in": "r²SCAN", "starting_structure": "a calculated one from the Alexandria database"}, "values": {"unscreened_plasma_energy_of_free_electrons_eV": 5.83, "least_unscreened_plasma_energy_over_polarisations_eV": 5.41, "polarisation_of_plasmon_and_onset": "in the direction in which the crystal conducts best", "lowest_plasmon_eV": null, "interband_onset_eV": null, "reflectance_percent": {"450 nm": 60, "550 nm": 63, "633 nm": 65, "650 nm": 65}, "permittivity_at_633_nm": {"ε1": -11, "ε2": 20}, "interband_ε2": {"0.5 eV": 100, "0.75 eV": 60, "1 eV": 37, "1.25 eV": 32, "1.5 eV": 27, "2 eV": 19, "3 eV": 13, "5 eV": 5.7}, "plasmonic_quality_−ε1/ε2_at_633_nm": 0.52, "colour_CIELAB": {"L*": 83, "a*": 1, "b*": 2, "C*": 3}, "sunlight_absorbed_by_an_opaque_piece_percent": 31, "daylight_through_a_10_nm_film_percent": 23, "width_of_hyperbolic_range_eV": 0.0, "absorption_of_a_small_sphere_in_water_um2_per_um3": {"400 to 700 nm": 15, "700 to 1350 nm": 4.0}, "mean_interband_ε2_from_800_to_2500_nm": 46}, "ground_state": {"method": "r²SCAN", "program": "dft", "energy_above_hull_meV_per_atom": 43, "magnetic_order": "none"}, "notes_on_the_results": {"notes": ["The free electrons' plasma energy is 5.83 eV (6.0 at 56° from c, 6.0 along b and 5.4 at 32° from a). The plasmon is given for light polarised in the direction in which the crystal conducts best. That polarisation's ε₁ first rises through zero at 10.65 eV, but with an ε₂ of 2.2 that is too damped to count as a plasmon. With such a loss a zero counts only if its width is under a fifth of its energy, and this one's width is more than that energy. That polarisation has no plasmon up to 21 eV.", "For light polarised in the direction in which the crystal conducts best, the ε₂ of the transitions between bands is already over 1 at 0.3 eV, the lowest energy that is looked at, so no onset is given.", "At 633 nm, by axis, ε is −16 + 21i at 36° from c, −13 + 24i along b and −2.8 + 17i at 12° from a. Depending on the polarisation, the reflectance runs from 55 to 71%, a contrast of 16 points.", "The absorption of a small sphere of it in water has no strong, clear peak between 0.5 and 5 eV, but rises to 91 μm² per μm³ by 5 eV. The sphere's plasmon needs ε₁ near −3.5 and a small ε₂.", "From 2.49 eV to 2.58 eV, ε₁ is negative for one polarisation and positive for another. But to count as hyperbolic it has to be larger in size than ε₂ in both, and no such range is 0.05 eV wide. Within that stretch it comes nearest at 2.52 eV, where ε is −11 + 15i at 57° from a and 0.09 + 16i at 33° from c."]}, "run_times": {"this_property": ["r²SCAN single point with independent-particle optics (12 atoms, 360 k-points, 142 bands, k·p interpolation between the k-points): 50 s on 16 vCPUs (AMD EPYC)."]}}